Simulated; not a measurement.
{"formula": "Cu2Ti3P6TeO24", "space_group": "R3", "property": "band gap under pressure", "method": {"name": "r²SCAN, from cells of slightly less and more volume with the shape and atoms relaxed, at 0 K", "program": "dft", "known_error": "In our tests of r²SCAN on nine mostly stiff crystals without moments, the gap's dE/d ln V was on average 1.0 eV from the measured one and its dE/dP 7 meV per GPa, though a soft crystal's error per GPa can be many times that."}, "notes": ["The slopes leave out spin–orbit coupling, which can change them.", "The remaining notes are on the crystal's structure and ground state.", "r²SCAN binds monovalent Cu in oxides too weakly against divalent Cu and the metal, by about 0.1 eV for each Cu atom in our test against measurement. So it makes Cu₂O unstable against CuO and Cu, though the real one is stable.", "r²SCAN puts Cu's and Ag's filled d levels too high, so such a compound's gap is typically 0.8 to 1.5 eV too narrow, and can close."], "caution": "Some of these results are doubtful; see the notes after them.", "values": {"gap_slope_with_pressure_meV_per_GPa": null, "gap_slope_with_log_volume_eV": null, "least_direct_gap_slope_with_log_volume_eV": null, "hydrostatic_bulk_modulus_GPa": null}, "structure": {"cell": {"a": 8.662, "c": 21.148}, "sites": [["Cu", "3a", 0, 0, 0.0009], ["Cu", "3a", 0, 0, 0.4949], ["Ti", "3a", 0, 0, 0.1374], ["Ti", "3a", 0, 0, 0.3528], ["Ti", "3a", 0, 0, 0.6378], ["P", "9b", 0.0011, 0.2981, 0.7442], ["P", "9b", 0.0112, 0.72, 0.2465], ["Te", "3a", 0, 0, 0.8547], ["O", "9b", 0.0093, 0.816, 0.1858], ["O", "9b", 0.0032, 0.1871, 0.6882], ["O", "9b", 0.0287, 0.8332, 0.3038], ["O", "9b", -0.0029, 0.1765, 0.4097], ["O", "9b", 0.0363, 0.8297, 0.9221], ["O", "9b", 0.1331, 0.446, 0.4735], ["O", "9b", 0.1771, 0.4769, 0.7433], ["O", "9b", 0.1705, 0.6879, 0.2431]], "relaxed_in": "r²SCAN", "starting_structure": "a calculated one from the Materials Project"}, "ground_state": {"method": "r²SCAN", "program": "dft", "energy_above_hull_meV_per_atom": 62, "band_gap_eV": 0.68, "band_gap_with_spin_orbit_eV": 0.66, "magnetic_order": "none"}, "notes_on_the_results": {"notes": ["Under pressure the structure rearranges, with atoms moving by up to 0.29 Å, so the numbers that follow may be far off, and don't count as results. With 2% less and more volume (steps of 0.02 in ln V), and the shape and atoms relaxed, the pressure changes by +0.52 and −2.07 GPa, which is a bulk modulus of 64.7 GPa. Each 1% of volume changes a by 0.14% and c by 0.72%. The r²SCAN gap changes by +5 meV when squeezed and by +10 meV when stretched. Those make no single slope. The squeezed side alone gives a dE/d ln V of −0.26 eV and the stretched side 0.48, and neither counts as a result. The least direct gap changes by −1 meV when squeezed and by +9 meV when stretched. Those make no single slope. The squeezed side alone gives a dE/d ln V of 0.04 eV and the stretched side 0.47, and neither counts as a result.", "A small strain leads to a lower energy, so the structure may be unstable, and these results are for it with its symmetry kept."]}, "run_times": {"this_property": ["r²SCAN relaxation in a fixed cell, 7 runs (36 atoms, 98 k-points): from 25 s (2 steps) to 5.0 min (12 steps) on 16 vCPUs, summing to 12 min.", "r²SCAN single point with band energies, 3 runs (36 atoms, 4×4×4 k-mesh): from 23 s (bands at 30 k-points) to 25 s (bands at 31 k-points) on 16 vCPUs, summing to 73 s.", "Together these used 3.4 vCPU-hours."]}}